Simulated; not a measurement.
{"formula": "CaAu3Al7", "space_group": "R-3c", "property": "plasma frequency and Fermi velocity", "method": {"name": "r²SCAN", "program": "The DFT code and BoltzTraP2 26.3.1", "known_error": "In our tests on 28 metals, its plasma frequencies missed the measured ones by 13% in the median and were mostly too high, most of all in the magnets Fe and FeSn, at 1.7 and 2.6 times the measured."}, "notes": ["BoltzTraP2 interpolated the bands from 417 irreducible k-points. The sums over the Fermi surface are at 300 K, without spin–orbit coupling. The plasma frequency is Drude's, unscreened. All electrons are taken to have one mean free path λ, which isn't calculated. Correlations that make electrons heavier are left out."], "structure": {"cell": {"a": 8.05, "c": 21.234}, "sites": [["Ca", "6b", 0, 0, 0], ["Au", "18e", 0.3254, 0, 0.25], ["Al", "6a", 0, 0, 0.25], ["Al", "36f", 0.0099, 0.2049, 0.1377]], "relaxed_in": "r²SCAN", "starting_structure": "a calculated one from the Materials Cloud three-dimensional crystals database, as copied in the data set Massive Atomic Diversity"}, "values": {"plasma_frequency_eV": 3.78, "rms_fermi_velocity_1e5_m_per_s": 4.98, "resistivity_times_mean_free_path_1e-16_ohm_m2": 18.4, "lowest_plasma_frequency_eV": 3.19, "highest_plasma_frequency_eV": 4.04, "resistivity_times_mean_free_path_along_best_axis_1e-16_ohm_m2": 16.6, "resistivity_times_mean_free_path_along_worst_axis_1e-16_ohm_m2": 23.5}, "ground_state": {"method": "r²SCAN", "program": "dft", "energy_above_hull_meV_per_atom": 13, "magnetic_order": "none"}, "notes_on_the_results": {"notes": ["The plasma frequency is 4.04 eV in the ab plane and 3.19 along c, with a root mean square of 3.78.", "The resistivity times λ is 16.6 × 10⁻¹⁶ Ω m² in the ab plane and 23.5 along c, with a harmonic mean of 18.4."]}, "run_times": {"this_property": ["r²SCAN single point with band energies, 7 runs (22 atoms, 5×5×5 k-mesh): from 10 s (bands at 32 k-points) to 39 s (bands at 417 k-points) on 16 vCPUs (AMD EPYC), summing to 3.3 min.", "BoltzTraP2, band interpolation and Boltzmann transport, 4 runs (22 atoms, 7 bands): from 4 s (32 irreducible k-points) to 5 s (189 irreducible k-points) on 4 vCPUs (AMD EPYC), summing to 18 s.", "Together these used 53 vCPU-minutes."]}}